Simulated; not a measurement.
{"formula": "Tl2NpTe2O8", "space_group": "P-1", "property": "electric field gradients and quadrupole couplings", "method": {"name": "r²SCAN+U (U = 1 eV on Np)", "program": "dft", "known_error": "In our tests on 74 crystals, none a known magnet or with a U, 83 quadrupole couplings lay typically 10% from the measured ones, but small ones can be far off, and in four salts with nearly degenerate d orbitals Fe's Mössbauer splittings were mostly 1.6 to 3 times too large."}, "notes": ["The gradients are for atoms at rest. Vzz is the tensor's principal value of largest size. A coupling is the size of eQVzz/h, for the isotope's tabulated quadrupole moment Q (Stone, IAEA, INDC(NDS)-0833, 2021). A site's number counts its element's sites in the structure's order.", "Spin–orbit coupling is left out, which can move the gradients at and beside Tl, Np and Te. In our tests it moved some heavy elements' by next to nothing, and Bi's in Bi₂Se₃ by over half.", "We haven't compared a gradient at Tl1 and Tl2 with measurement, so the known error doesn't cover it.", "The gradients are those of the magnetic state, whose order, uneven filling of the orbitals or slight distortion can give a site a gradient or an asymmetry that the structure's symmetry forbids. Where it makes a site's atoms differ, the largest is given. An NQR line leaves out the hyperfine field of that order, which would split it.", "The remaining notes are on the crystal's structure and ground state.", "The ground state's moments on neptunium are the spins alone, without the orbital moments that spin–orbit coupling brings. The real moments on neptunium, and their order, may be quite different, or they may vanish.", "With spin–orbit coupling a gap in r²SCAN+U is usually too narrow, so it needn't be nearer the real one than the gap without.", "r²SCAN+U can choose the wrong magnetic order, or give one to a crystal that really has none."], "caution": "The crystal's structure or ground state is in some doubt; see the notes after the results.", "values": {"sites": {"Tl1": {"Vzz_1e21_V_per_m2": -13.9, "asymmetry": 0.52}, "Tl2": {"Vzz_1e21_V_per_m2": -21.1, "asymmetry": 0.76}, "Np": {"Vzz_1e21_V_per_m2": null}, "Te1": {"Vzz_1e21_V_per_m2": -44.9, "asymmetry": 0.2}, "Te2": {"Vzz_1e21_V_per_m2": -50.1, "asymmetry": 0.4}, "O1": {"Vzz_1e21_V_per_m2": 3.27, "asymmetry": 0.09, "Vzz_axis": "towards a neighbouring Np", "isotope": "17O", "quadrupole_coupling_size_MHz": 2.02, "highest_NQR_line_MHz": 0.606}, "O2": {"Vzz_1e21_V_per_m2": 10.6, "asymmetry": 0.28, "Vzz_axis": "towards a neighbouring Te", "isotope": "17O", "quadrupole_coupling_size_MHz": 6.56, "highest_NQR_line_MHz": 1.94}, "O3": {"Vzz_1e21_V_per_m2": 7.97, "asymmetry": 0.52, "Vzz_axis": "towards a neighbouring Te", "isotope": "17O", "quadrupole_coupling_size_MHz": 4.93, "highest_NQR_line_MHz": 1.41}, "O4": {"Vzz_1e21_V_per_m2": 9.55, "asymmetry": 0.25, "Vzz_axis": "towards a neighbouring Te", "isotope": "17O", "quadrupole_coupling_size_MHz": 5.91, "highest_NQR_line_MHz": 1.75}, "O5": {"Vzz_1e21_V_per_m2": 2.75, "asymmetry": 0.45, "Vzz_axis": "towards a neighbouring Np", "isotope": "17O", "quadrupole_coupling_size_MHz": 1.7, "highest_NQR_line_MHz": 0.493}, "O6": {"Vzz_1e21_V_per_m2": 10.5, "asymmetry": 0.06, "Vzz_axis": "towards a neighbouring Te", "isotope": "17O", "quadrupole_coupling_size_MHz": 6.49, "highest_NQR_line_MHz": 1.95}, "O7": {"Vzz_1e21_V_per_m2": 9.08, "asymmetry": 0.17, "Vzz_axis": "along a (towards a neighbouring Te)", "isotope": "17O", "quadrupole_coupling_size_MHz": 5.62, "highest_NQR_line_MHz": 1.68}, "O8": {"Vzz_1e21_V_per_m2": 10.7, "asymmetry": 0.47, "Vzz_axis": "towards a neighbouring Te", "isotope": "17O", "quadrupole_coupling_size_MHz": 6.64, "highest_NQR_line_MHz": 1.91}}}, "structure": {"cell": {"a": 7.529, "b": 7.957, "c": 9.084, "alpha": 92.83, "beta": 107.94, "gamma": 108.1}, "sites": [["Tl", "2i", 0.037, 0.418, 0.1844], ["Tl", "2i", 0.2865, 0.4304, 0.5978], ["Np", "2i", 0.1203, 0.9412, 0.2154], ["Te", "2i", 0.3334, 0.9067, 0.6301], ["Te", "2i", 0.3868, 0.2863, 0.9837], ["O", "2i", 0.0168, 0.0776, 0.3027], ["O", "2i", 0.1657, 0.7864, 0.4291], ["O", "2i", 0.1682, 0.1436, 0.05], ["O", "2i", 0.1764, 0.3044, 0.814], ["O", "2i", 0.2269, 0.8086, 0.1286], ["O", "2i", 0.2795, 0.7144, 0.737], ["O", "2i", 0.4243, 0.1124, 0.3784], ["O", "2i", 0.4314, 0.4958, 0.1175]], "relaxed_in": "r²SCAN+U (U = 1 eV on Np)", "starting_structure": "a guess, made by putting other elements into another crystal's structure, and relaxing or resizing it with learned potentials"}, "ground_state": {"method": "r²SCAN+U", "program": "dft", "energy_above_hull_meV_per_atom": 14, "magnetic_order": "antiferromagnetic"}, "notes_on_the_results": {"notes": ["In 10²¹ V/m², Vzz comes out as +98.8 (asymmetry 0.26) at Np. That isn't given as a value, since the f shell may be partly filled, and this calculation can't be relied on for which of its orbitals are filled.", "By Löwdin's projections, O2's p orbital along the axis of Vzz holds 1.45 electrons, and the two across it 1.75 each on average; O6's p orbital along the axis of Vzz holds 1.46 electrons, and the two across it 1.77 each on average; O8's p orbital along the axis of Vzz holds 1.46 electrons, and the two across it 1.76 each on average. These counts move charge from anions to cations, so they compare only between sites with like neighbours, and to about 0.03 electron. In our tests such counts followed large changes of a gradient, but not always those of about 10%.", "The remaining notes are on the crystal's structure and ground state.", "The electrons with a U may settle in several states, and this is the lowest that a search found in this cell."]}, "run_times": {"this_property": ["r²SCAN+U single point with electric field gradients (26 atoms, 80 k-points, spin-polarised): 84 s on 16 vCPUs (AMD EPYC).", "r²SCAN+U single point (26 atoms, 80 k-points, spin-polarised): 5.8 min on 16 vCPUs (Intel Xeon).", "Together these used 1.9 vCPU-hours."]}}